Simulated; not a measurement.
{"formula": "Sc3AuCN", "space_group": "P-3m1", "property": "electric field gradients and quadrupole couplings", "method": {"name": "r²SCAN", "program": "dft", "known_error": "In our tests on 74 crystals, none a known magnet or with a U, 83 quadrupole couplings lay typically 10% from the measured ones, but small ones can be far off, and in four salts with nearly degenerate d orbitals Fe's Mössbauer splittings were mostly 1.6 to 3 times too large."}, "notes": ["The gradients are for atoms at rest. Vzz is the tensor's principal value of largest size. A coupling is the size of eQVzz/h, for the isotope's tabulated quadrupole moment Q (Stone, IAEA, INDC(NDS)-0833, 2021). A site's number counts its element's sites in the structure's order. The gradients are calculated with harder PAW data than usual, which can change the gradients at elements other than Au by about a tenth.", "Spin–orbit coupling is left out, which can move the gradients at and beside Au. In our tests it moved some heavy elements' by next to nothing, and Bi's in Bi₂Se₃ by over half.", "The gradients are those of the magnetic state, whose order, uneven filling of the orbitals or slight distortion can give a site a gradient or an asymmetry that the structure's symmetry forbids. Where it makes a site's atoms differ, the largest is given. An NQR line leaves out the hyperfine field of that order, which would split it."], "caution": "The crystal's structure or ground state is in some doubt; see the notes after the results.", "structure": {"cell": {"a": 3.308, "c": 18.853}, "sites": [["Sc", "1a", 0, 0, 0], ["Sc", "1b", 0, 0, 0.5], ["Sc", "2d", "1/3", "2/3", 0.13], ["Sc", "2d", "1/3", "2/3", 0.3661], ["Au", "2c", 0, 0, 0.2429], ["C", "2d", "1/3", "2/3", 0.5766], ["N", "2d", "1/3", "2/3", 0.9299]], "relaxed_in": "r²SCAN", "starting_structure": "a calculated one from the Open Quantum Materials Database"}, "values": {"sites": {"Sc1": {"Vzz_1e21_V_per_m2": 0.38, "asymmetry": 0.0, "isotope": "45Sc", "quadrupole_coupling_size_MHz": 2.04, "highest_NQR_line_MHz": 0.436}, "Sc2": {"Vzz_1e21_V_per_m2": -1.43, "asymmetry": 0.0, "isotope": "45Sc", "quadrupole_coupling_size_MHz": 7.61, "highest_NQR_line_MHz": 1.63}, "Sc3": {"Vzz_1e21_V_per_m2": 1.12, "asymmetry": 0.0, "isotope": "45Sc", "quadrupole_coupling_size_MHz": 5.97, "highest_NQR_line_MHz": 1.28}, "Sc4": {"Vzz_1e21_V_per_m2": 3.74, "asymmetry": 0.0, "isotope": "45Sc", "quadrupole_coupling_size_MHz": 19.9, "highest_NQR_line_MHz": 4.27}, "C": {"Vzz_1e21_V_per_m2": 0.87, "asymmetry": 0.0}, "N": {"Vzz_1e21_V_per_m2": 0.07, "asymmetry": 0.0, "isotope": "14N", "quadrupole_coupling_size_MHz": 0.033, "highest_NQR_line_MHz": 0.025}}}, "ground_state": {"method": "r²SCAN", "program": "dft", "energy_above_hull_meV_per_atom": 97, "magnetic_order": "ferromagnetic", "kind_of_order_is_decided_in_this_method": false}, "notes_on_the_results": {"notes": ["By Löwdin's projections, Au's d orbitals hold 9.70 electrons, and dxy + dx²−y² − (dxz + dyz)/2 − dz² is +0.05, with z along the axis of Vzz. These counts move charge from anions to cations, so they compare only between sites with like neighbours, and to about 0.03 electron. A positive imbalance makes Vzz more positive, but uneven p orbitals, which aren't counted, often outweigh it.", "At Sc1, Sc2, Sc3, Sc4, C and N, a coarser mesh of k-points may change the gradient by up to a quarter, or by 0.04 × 10²¹ V/m² where it is small.", "The remaining notes are on the crystal's structure and ground state.", "The magnetic order is undecided, since a rougher run with opposed spins, which are slight within the atomic spheres, ended near or below parallel spins and wasn't followed up. DFT often gives a metal weak moments that the real one lacks, so this one's may not be real."]}, "run_times": {"this_property": ["r²SCAN single point with electric field gradients, 2 runs (12 atoms, spin-polarised, 800 eV cutoff): 59 s (1,444 k-points) and 63 s (576 k-points) on 16 vCPUs (AMD EPYC).", "r²SCAN single point (12 atoms, 576 k-points, spin-polarised): 35 s on 16 vCPUs (AMD EPYC).", "Together these used 42 vCPU-minutes."]}}